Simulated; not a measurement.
{"formula": "RbHgRuBr6", "space_group": "P312", "property": "band gap", "method": {"name": "HSE06, without phonons or spin–orbit coupling", "program": "dft", "known_error": "In our one test on a magnet of a 4d or 5d metal HSE06's gap was about 2 eV wider than the measured one, and in 44 magnetic insulators of 3d metals it missed by 0.7 eV on average."}, "notes": ["Whether the gap is direct is judged in the zone of the magnetic cell, which is twice as large as the crystal's primitive cell and folds its bands.", "Spin–orbit coupling, which is left out, may change this gap.", "An atomic sphere holds only a third to three quarters of a 4d or 5d ion's spin.", "The remaining notes are on the crystal's structure and ground state.", "The magnetic orders were compared without spin–orbit coupling, which is strong on Ru, and can change which is lowest.", "r²SCAN+rVV10 can choose the wrong magnetic order, or give one to a crystal that really has none."], "structure": {"cell": {"a": 6.952, "c": 7.371}, "sites": [["Rb", "1a", 0, 0, 0], ["Hg", "1d", "1/3", "2/3", 0.5], ["Ru", "1f", "2/3", "1/3", 0.5], ["Br", "6l", 0.3757, 0.0345, 0.3044]], "relaxed_in": "r²SCAN+rVV10", "starting_structure": "a calculated one from the Alexandria database"}, "values": {"band_gap_eV": 1.73, "gap_type": "direct", "least_direct_gap_eV": 1.73, "band_gap_with_spin_orbit_eV": null, "sizes_of_the_largest_moments_within_atomic_spheres_μB": {"Ru": 0.8}}, "ground_state": {"method": "r²SCAN+rVV10", "program": "dft", "energy_above_hull_meV_per_atom": 65, "band_gap_eV": 0.41, "band_gap_with_spin_orbit_eV": 0.35, "magnetic_order": "antiferromagnetic"}, "notes_on_the_results": {"notes": ["HSE06 with spin–orbit coupling isn't set up here for magnets. The change that the coupling makes in r²SCAN+rVV10 would leave a gap of 1.67 eV, but what it does to this partly filled shell there needn't hold in HSE06."]}, "run_times": {"this_property": ["HSE06 single point with band energies (18 atoms, 12 k-points, bands at 3 k-points, spin-polarised): 2.4 min on 16 vCPUs (Intel Xeon)."]}}